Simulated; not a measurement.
{"title": "First ligand exchange, on hydroxylated anatase TiO₂(001), with 4.7 terminal OH per nm²: Ti(NMe₂)₄ binds at O–H and loses NMe₂ as HNMe₂", "sort": "first ligand exchange", "process": "Steps of this sort occur in a precursor's half-cycle of atomic layer deposition. These molecules and this surface are one of many combinations that were calculated for comparison, and need not be a working process.", "equation": "O–H* + Ti(NMe₂)₄ → O–Ti(NMe₂)₃* + HNMe₂", "notation": "A star marks what is bound to the surface. NMe₂ is dimethylamido.", "surface": "hydroxylated anatase TiO₂(001), with 4.7 terminal OH per nm²", "molecules": ["Ti(NMe₂)₄, tetrakis(dimethylamido)titanium (TDMAT)", "HNMe₂, dimethylamine"], "series": [{"series": "on several surfaces: Ti(NMe₂)₄ binds at X–H and loses NMe₂ as HNMe₂", "what_changes": "the surface", "here": "hydroxylated anatase TiO₂(001), with 4.7 terminal OH per nm²"}, {"series": "on hydroxylated anatase TiO₂(001), with 4.7 terminal OH per nm²: M(NMe₂)₄ binds at O–H and loses NMe₂ as HNMe₂", "what_changes": "the central atom M", "here": "Ti"}, {"series": "on hydroxylated anatase TiO₂(001), with 4.7 terminal OH per nm²: TiL₄ binds at O–H and loses L as HL", "what_changes": "the ligand L", "here": "NMe₂"}, {"series": "on hydroxylated anatase TiO₂(001), with 4.7 terminal OH per nm²: a precursor of Ti binds at O–H and loses NMe₂ as HNMe₂", "what_changes": "the rest of the precursor", "here": "Ti(NMe₂)₄"}, {"series": "on hydroxylated anatase TiO₂(001), with 4.7 terminal OH per nm²: Ti(NMe₂)₄ loses one NMe₂ after another, the first as it arrives from the gas", "what_changes": "the number of ligands already lost", "here": 0}], "method": {"slab": "The slab was cut from the bulk crystal, with 4 trilayers, of which the lowest 2 are held. Split water has opened every third row of its Ti–O–Ti bridges, at places that were sought with the learned potential PET-MAD and ranked in r²SCAN+rVV10. Its back has the same ending, which is held too. The cell has r²SCAN+rVV10's own lattice constants. The spacing of the opened rows is this cell's, and the slab leaves out the real clean face's reconstruction. One OH in six gives no hydrogen bond. For this record DFT relaxed all but the 63 held atoms of the slab's 126 (Ti₃₆H₁₂O₇₈), in a periodic cell of 11.33 by 11.33 Å at 90° (1.28 nm²) that is 32.5 Å high.", "dft": "Plane-wave PAW DFT in our DFT code, with a cutoff of 540 eV (around which the plane waves fade out), a 2×2 mesh of k-points shifted from Γ by 0.5 and 0.5 of a step, Gaussian smearing of 0.01 eV and a dipole correction. Each gas is one molecule in a box, at the same cutoff. Structures were converged on r²SCAN+rVV10's own forces, to 0.03 eV/Å unless a doubt says otherwise, by our optimiser, in which a learned potential only chooses the next point. Each energy is then a single point with a search for lower electronic states, magnetic ones included. The values in HSE06-D3(BJ), rev-vdW-DF2 and RPBE are such single points on r²SCAN+rVV10's structures, and not those methods' own minima or saddles. RPBE has no dispersion term, so can put a state that dispersion binds, as it does a large adsorbed molecule, far too high.", "search": "Paths were searched with the potential PET-MAD (PET-MAD-S 1.6, learned from r²SCAN without spin), with D3(BJ) added. From 26 choices of reacting atoms it relaxed 224 poses with the bonds half made, tried to climb from 32 of them to saddles, and drove the bonds from 20 other starts, and found 27 paths, repeats included. The choices were of these sorts: at an OH bonded to one Ti, with that group's own hydrogen; at an OH bonded to one Ti, with the proton of a neighbour, an OH bonded to one Ti; at an OH bonded to one Ti, with that group's own hydrogen, from a start that also touches an OH bonded to one Ti; at an OH bonded to one Ti, with that group's own hydrogen, from a start that also touches an O atom bonded to three Ti. A second learned potential made 184 further searches for saddles and relaxed 200 poses of the adsorbed gas. The path that is given began as the second potential's proposal. One of the lowest paths was then tried in DFT. A lower path, or another reaction altogether, may exist. Any barrier between the gas and the path's start wasn't searched for in DFT.", "zero_point_terms": "They are harmonic, from the vibrations of 19 atoms at and around the reacting bonds, with all the others held. Each is for r²SCAN+rVV10's own states, and needn't suit a method whose value is between others. None is given for a value whose free molecule isn't wholly among those atoms."}, "known_errors": ["This sort of step missed our check against measurements. Against 4 measured apparent activation energies, of silanes with silica's OH and of water with Al–CH₃, with zero-point terms added, r²SCAN+rVV10 was off by 0.27 eV on average (31% of their mean size), and too low in 2. On the same structures the error was 0.26 eV (30%) in HSE06-D3(BJ), 0.28 eV (33%) in rev-vdW-DF2, 0.48 eV (56%) in RPBE. Of 5 differences over 0.3 eV between those cases, r²SCAN+rVV10 had the right sign in 3, and was off by 0.45 eV (55%) on average. One reference was measured in supercritical CO₂, and one is our slope through two measured rates. No barrier of a metal precursor, or on a nitride, was checked. As a rough test of energies, one molecule's ligand exchanges in r²SCAN+rVV10 released this share of a whole cycle's measured heat, which includes the film's condensation: 72% for Al₂O₃.", "In 97 random steps of this kind, searched with one potential, a second search with twice the tries found a path more than 0.1 eV lower, or one with no barrier, in 16, where barriers averaged 0.9 eV. Three slower ones hadn't ended, and neither search can find a mechanism that wasn't among its routes.", "On our structures, mostly of non-metals, VASP's single points repeated 133 of r²SCAN+rVV10's barriers to 0.008 eV on average (1% of their mean size), and 159 reaction energies to 0.012 eV (1%). A finer k-mesh moved such values by under 0.01 eV on average (under 1%), and by 0.17 eV at most.", "Energies are electronic ones, extrapolated to no smearing, with no zero-point, thermal or entropy terms and no spin–orbit coupling. They hold for this slab and coverage, and the slab's size wasn't varied for this case."], "reacting_bonds": {"site_and_mechanism": "at an OH bonded to one Ti, with the proton of a neighbour, an OH bonded to one Ti", "bonds_to_form": ["H125–N129", "Ti127–O117"], "bonds_to_break": ["O118–H125"], "bonds_free_to_break_or_stay": ["Ti127–N129"]}, "outcome": "No barrier was found along this path. DFT followed it downhill to the reacted state. It starts 0.50 eV below the reactants apart, with the gas's nearest atom 2.2 Å from one of the surface's. The path's largest rise is from the path's end to the products apart.", "values": [{"quantity": "barrier from the path's start to its end", "definition": "No saddle was found, in r²SCAN+rVV10. The other methods didn't test that.", "eV": {"r²SCAN+rVV10": 0.0}}, {"quantity": "largest rise", "definition": "Each method's own largest rise from one state to a later one, between the reactants and the products, among the states that it calculated. In r²SCAN+rVV10 it's from the path's end to the products apart.", "eV": {"r²SCAN+rVV10": 0.69, "HSE06-D3(BJ)": 0.54, "rev-vdW-DF2": 0.57, "RPBE": 0.01}, "agreement": "The slab's 3 methods with dispersion span 0.15 eV, or 22% of r²SCAN+rVV10's value.", "zero_point_term_to_add_eV": {"r²SCAN+rVV10": -0.12}}, {"quantity": "reaction energy", "definition": "The energy of the products apart less that of the reactants apart. It's negative where the step releases energy. The surface after was relaxed from this path's end, and may not be in its lowest form.", "eV": {"r²SCAN+rVV10": -1.34, "HSE06-D3(BJ)": -1.46, "rev-vdW-DF2": -1.2, "RPBE": -0.35}, "agreement": "The slab's 3 methods with dispersion agree on the sign, and span 0.26 eV, or 19% of r²SCAN+rVV10's value. RPBE, without dispersion, has the same sign as r²SCAN+rVV10."}, {"quantity": "reaction energy to the lowest product found", "definition": "The same equation's energy, to the lowest product of a separate search over sites and conformers, which a learned potential proposed and DFT relaxed. No path to that product was calculated. This case's series take this value. Its route or site, before it relaxed: at an OH bonded to one Ti, with that group's own hydrogen. In it O119 is bonded to Ti108 and Ti127; Ti127 is bonded to N156, N147, N129 and O119.", "eV": {"r²SCAN+rVV10": -1.63, "HSE06-D3(BJ)": -1.77, "rev-vdW-DF2": -1.48, "RPBE": -0.71}, "agreement": "The slab's 3 methods with dispersion agree on the sign, and span 0.29 eV, or 18% of r²SCAN+rVV10's value. RPBE, without dispersion, has the same sign as r²SCAN+rVV10."}, {"quantity": "reaction energy before anything leaves", "definition": "The energy of the path's end less that of the reactants apart.", "eV": {"r²SCAN+rVV10": -2.03, "HSE06-D3(BJ)": -2.0, "rev-vdW-DF2": -1.78, "RPBE": 0.01}, "agreement": "The slab's 3 methods with dispersion agree on the sign, and span 0.25 eV, or 12% of r²SCAN+rVV10's value."}, {"quantity": "desorption energy of what leaves", "definition": "The energy of the products apart less that of the path's end. It includes the surface's relaxation afterwards, and no barrier to it was searched for.", "eV": {"r²SCAN+rVV10": 0.69, "HSE06-D3(BJ)": 0.54, "rev-vdW-DF2": 0.57, "RPBE": -0.36}, "agreement": "The slab's 3 methods with dispersion agree on the sign, and span 0.15 eV, or 22% of r²SCAN+rVV10's value. RPBE, without dispersion, has the opposite sign to r²SCAN+rVV10.", "zero_point_term_to_add_eV": {"r²SCAN+rVV10": -0.12}}], "states": {"about": "All of these are r²SCAN+rVV10's, unless a key names another method. An atom's number is its place in the cell, and a bonded neighbour is any atom within about 1.3 times the sum of the covalent radii, which at a saddle can be a mere contact. Energies count from the surface before the step, with any arriving gas far away. Stiff vibrations are the harmonic ones above 1300 cm⁻¹, of the atoms around the reacting bonds alone. A slab's gap and edges are those of the whole thin slab at its k-points, surface states and underside included, so they aren't the material's own. Those points omit Γ, so they can overstate even the slab's gap, and serve only to compare states. Where a molecule has no bound empty level, its LUMO is a state of its box. The dipole is the whole cell's, and is positive where its positive end is on top.", "in_order": [{"state": "the surface before the step", "is": "a minimum", "lengths_Å": {"O118–H125": 0.97}, "stiff_vibrations_per_cm": [2970, 3619], "bonded_neighbours_Å": {"O117": "H120 1.00, Ti107 1.77", "O118": "H125 0.97, Ti104 1.84", "H125": "O118 0.97"}, "bader_charges_e": {"O117": -1.17, "O118": -1.18, "H125": 0.62}, "gap_eV": {"r²SCAN+rVV10": 3.1, "HSE06-D3(BJ)": 4.25}, "band_edges_from_the_vacuum_eV": {"r²SCAN+rVV10": {"highest_filled": -8.0, "lowest_empty": -4.9}, "HSE06-D3(BJ)": {"highest_filled": -8.79, "lowest_empty": -4.54}}, "dipole_e_Å": 0.01}, {"state": "the arriving gas", "is": "a molecule of TiC₈H₂₄N₄", "lengths_Å": {"Ti127–N129": 1.91}, "bonded_neighbours_Å": {"Ti127": "N138 1.91, N147 1.91, N156 1.91, N129 1.91", "N129": "C130 1.44, C128 1.45, Ti127 1.91"}, "bader_charges_e": {"Ti127": 2.07, "N129": -1.22}, "homo_lumo_gap_eV": {"r²SCAN+rVV10": 3.46, "HSE06-D3(BJ)": 4.55}}, {"state": "the path's start", "is": "no minimum, but the point from which DFT's free relaxation began, as the potential's search placed it", "energy_eV": -0.5, "lengths_Å": {"H125–N129": 2.94, "Ti127–O117": 3.85, "O118–H125": 0.97, "Ti127–N129": 1.93}}, {"state": "the path's end", "is": "a minimum", "energy_eV": -2.03, "lengths_Å": {"H125–N129": 1.02, "Ti127–O117": 2.24, "O118–H125": 2.92, "Ti127–N129": 2.22}, "bonded_neighbours_Å": {"O117": "H120 1.00, Ti107 1.87, Ti127 2.24", "O118": "Ti104 1.69", "H125": "N129 1.02", "Ti127": "N147 1.88, N156 1.89, N138 1.94, N129 2.22, O117 2.24", "N129": "H125 1.02, C130 1.48, C128 1.48, Ti127 2.22"}, "bader_charges_e": {"O117": -1.25, "O118": -1.06, "H125": 0.39, "Ti127": 2.07, "N129": -1.1}, "gap_eV": {"r²SCAN+rVV10": 0.84, "HSE06-D3(BJ)": 1.76}, "dipole_e_Å": 0.68}, {"state": "the surface after the step", "is": "a minimum", "lengths_Å": {"Ti127–O117": 2.01}, "stiff_vibrations_per_cm": [2438], "bonded_neighbours_Å": {"O117": "H120 1.03, Ti107 1.89, Ti127 2.01", "O118": "Ti104 1.69", "Ti127": "N147 1.87, N156 1.88, N138 1.88, O117 2.01"}, "bader_charges_e": {"O117": -1.27, "O118": -1.06, "Ti127": 2.06}, "gap_eV": {"r²SCAN+rVV10": 1.36, "HSE06-D3(BJ)": 2.32}, "band_edges_from_the_vacuum_eV": {"r²SCAN+rVV10": {"highest_filled": -5.41, "lowest_empty": -4.05}, "HSE06-D3(BJ)": {"highest_filled": -6.04, "lowest_empty": -3.72}}, "dipole_e_Å": 0.61}, {"state": "the leaving gas", "is": "a molecule of C₂H₇N", "lengths_Å": {"H125–N129": 1.01}, "bonded_neighbours_Å": {"H125": "N129 1.01", "N129": "H125 1.01, C130 1.45, C128 1.45"}, "bader_charges_e": {"H125": 0.34, "N129": -1.03}, "homo_lumo_gap_eV": {"r²SCAN+rVV10": 5.15, "HSE06-D3(BJ)": 5.6}}]}, "structures": {"about": "Positions in Å of the reacting groups and the atoms that hold them, with the vacuum along +z. The slab is periodic in its plane, so two bonded atoms may be printed a cell apart. The minima and saddles are r²SCAN+rVV10's.", "the path's start": "Ti104 7.54 1.38 15.50; Ti107 3.77 1.44 15.55; O117 3.91 2.46 16.99; O118 7.45 2.42 17.03; H120 3.79 3.45 17.06; H125 6.69 2.27 17.61; Ti127 4.20 2.67 20.82; C128 6.81 1.35 20.89; N129 5.54 1.44 20.19; C130 5.36 0.36 19.25; H131 6.91 0.41 21.45; H132 7.65 1.41 20.18; H133 6.92 2.17 21.60; H134 6.17 0.31 18.52; H135 4.42 0.48 18.70; H136 5.34 -0.63 19.75; C137 5.12 3.40 23.59; N138 4.19 2.67 22.75; C139 3.27 1.89 23.55; H140 5.76 2.73 24.17; H141 5.76 4.05 22.98; H142 4.59 4.04 24.31; H143 2.58 1.34 22.90; H144 2.67 2.52 24.22; H145 3.80 1.16 24.18; C146 5.86 4.80 19.48; N147 4.76 4.43 20.34; C148 4.02 5.58 20.81; H149 6.45 3.93 19.21; H150 6.53 5.52 19.98; H151 5.51 5.28 18.56; H152 3.26 5.28 21.54; H153 4.69 6.30 21.31; H154 3.52 6.11 19.99; C155 1.98 0.93 20.06; N156 2.41 2.29 20.30; C157 1.33 3.23 20.16; H158 2.79 0.22 20.28; H159 1.13 0.66 20.70; H160 1.68 0.77 19.02; H161 1.65 4.24 20.44; H162 0.95 3.27 19.13; H163 0.48 2.97 20.81", "the path's end": "Ti104 7.57 1.37 15.53; Ti107 3.77 1.41 15.53; O117 3.87 2.28 17.18; O118 7.82 2.47 16.79; H120 3.72 3.27 17.10; H125 5.71 0.66 17.67; Ti127 4.08 1.99 19.40; C128 6.92 0.68 19.30; N129 5.58 0.52 18.68; C130 5.11 -0.87 18.85; H131 6.83 0.47 20.36; H132 7.63 0.00 18.83; H133 7.27 1.70 19.15; H134 5.77 -1.57 18.33; H135 4.10 -0.98 18.47; H136 5.12 -1.11 19.91; C137 5.48 2.42 22.05; N138 4.60 1.62 21.23; C139 4.23 0.42 21.94; H140 6.40 1.88 22.32; H141 5.77 3.34 21.53; H142 4.99 2.70 23.00; H143 3.51 -0.17 21.37; H144 3.77 0.66 22.91; H145 5.10 -0.22 22.17; C146 5.55 4.30 18.95; N147 4.31 3.84 19.53; C148 3.56 4.87 20.19; H149 6.06 3.48 18.41; H150 6.25 4.69 19.70; H151 5.38 5.09 18.21; H152 2.63 4.47 20.60; H153 4.13 5.32 21.02; H154 3.30 5.68 19.49; C155 1.59 0.55 18.73; N156 2.29 1.43 19.65; C157 1.47 1.76 20.79; H158 2.18 0.35 17.84; H159 1.36 -0.42 19.20; H160 0.64 1.00 18.41; H161 2.04 2.35 21.52; H162 0.59 2.34 20.49; H163 1.10 0.85 21.30"}, "run_times": ["search for the step's paths with the learned potential PET-MAD and D3(BJ) (163 atoms): 6,551 s on 16 vCPUs (AMD EPYC).", "first guesses at the step's saddles with the learned potential PET-MAD and D3(BJ) (163 atoms): 971 s on 16 vCPUs (AMD EPYC).", "searches for saddles and their ends with a learned potential, and not DFT, 3 runs (163 atoms): 41 to 323 s each on one shared H100.", "turning groups about their bonds, with no energies: 3 s on 4 vCPUs (AMD EPYC).", "relaxations with a learned potential, and not DFT, 2 runs (153 to 163 atoms): 48 to 95 s each on one shared H100.", "checks of the proposed structures with the learned potential PET-MAD and D3(BJ), 2 runs (163 atoms): 94 to 634 s each on 8 vCPUs (AMD EPYC, Intel Xeon).", "r²SCAN+rVV10 relaxation in our DFT code, with the learned potential PET-MAD choosing the steps, 10 runs (126 to 163 atoms): 84 to 800 s each on 16 vCPUs (AMD EPYC).", "r²SCAN+rVV10 single point in our DFT code, with a search for lower electronic states, 12 runs (126 to 163 atoms): 269 to 2,106 s each on 16 vCPUs (AMD EPYC, Intel Xeon).", "r²SCAN+rVV10 relaxation of a molecule in our DFT code, with the learned potential PET-MAD choosing the steps (37 atoms): 52 s on 16 vCPUs (AMD EPYC).", "r²SCAN+rVV10 single point of a molecule in our DFT code, with a search for lower electronic states (37 atoms): 44 s on 16 vCPUs (AMD EPYC).", "r²SCAN+rVV10 search for saddles and their ends in our DFT code, with the learned potential PET-MAD choosing the steps (163 atoms): 1,238 s on 16 vCPUs (AMD EPYC).", "search for the lowest product with the learned potential PET-MAD and D3(BJ) (163 atoms): 810 s on 16 vCPUs (AMD EPYC).", "r²SCAN+rVV10 relaxation of a molecule in our DFT code, with the learned potential PET-MAD choosing the steps, 2 runs (10 atoms): 26 to 37 s each on 8 vCPUs (AMD EPYC).", "r²SCAN+rVV10 single point of a molecule in our DFT code, with a search for lower electronic states, 2 runs (10 atoms): 25 to 41 s each on 8 vCPUs (AMD EPYC).", "rev-vdW-DF2 single point in our DFT code, with a search for lower electronic states, 2 runs (126 to 153 atoms): 136 to 369 s each on 16 vCPUs (AMD EPYC).", "RPBE single point in our DFT code, with a search for lower electronic states, 2 runs (126 to 153 atoms): 183 to 184 s each on 16 vCPUs (AMD EPYC).", "HSE06-D3(BJ) single point in our DFT code, with a search for lower electronic states (153 atoms): 40 s on one H100.", "rev-vdW-DF2 single point of a molecule in our DFT code, with a search for lower electronic states (37 atoms): 24 s on 16 vCPUs (AMD EPYC).", "RPBE single point of a molecule in our DFT code, with a search for lower electronic states (37 atoms): 13 s on 16 vCPUs (AMD EPYC).", "HSE06-D3(BJ) single point of a molecule in our DFT code, with a search for lower electronic states (37 atoms): 13 s on one H200.", "rev-vdW-DF2 single point of a molecule in our DFT code, with a search for lower electronic states (10 atoms): 20 s on 8 vCPUs (AMD EPYC).", "RPBE single point of a molecule in our DFT code, with a search for lower electronic states (10 atoms): 13 s on 8 vCPUs (AMD EPYC).", "HSE06-D3(BJ) single point of a molecule in our DFT code, with a search for lower electronic states (10 atoms): 24 s on 8 vCPUs (AMD EPYC).", "HSE06-D3(BJ) single point in our DFT code, with a search for lower electronic states (126 atoms): 34 s on one H200.", "rev-vdW-DF2 single points on 2 structures in our DFT code, with a search for lower electronic states (163 atoms): 726 s on 16 vCPUs (AMD EPYC).", "RPBE single points on 2 structures in our DFT code, with a search for lower electronic states (163 atoms): 541 s on 16 vCPUs (AMD EPYC).", "HSE06-D3(BJ) single points on 2 structures in our DFT code, with a search for lower electronic states (163 atoms): 80 s on one H200.", "r²SCAN+rVV10 force constants by finite differences in our DFT code, 4 runs (37 to 163 atoms): 469 to 3,742 s each on 16 vCPUs (AMD EPYC).", "r²SCAN+rVV10 force constants by finite differences in our DFT code (10 atoms): 162 s on 8 vCPUs (AMD EPYC)."]}